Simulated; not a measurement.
{"material": "ZrO2 with Ho on 6.25% of the cation sites and compensating vacancies on 1.56% of the O sites, stress-free", "series": ["ZrO2 with 2 X on cation sites and 1 anion vacancy, in a cell of 32 formula units, stress-free: the element X changes", "Fluorite oxides with 2 Ho on cation sites and 1 anion vacancy, in a cell of 32 formula units, stress-free: the host changes", "ZrO2 with 2n Ho on cation sites and n anion vacancies, in a cell of 32 formula units, stress-free: the number n changes"], "method": "Plane-wave PAW DFT in our DFT code, with static nuclei, in a neutral periodic cell of 32 formula units, Zr30Ho2O63. Structures were searched with the learned potential PET-MAD, which also proposed the steps, and relaxed on r²SCAN+rVV10's forces at the k-point (¼, ¼, ¼). Values in r²SCAN, PBEsol and LDA are each relaxed again in that functional, on its own lattice, and HSE06's are single points on the r²SCAN+rVV10 structures. Energies, gaps and charges are taken on four k-points that include Γ, after a search for lower electronic states, which also tries spin in the main method, and in the others if the gap is narrow. A gap is between the last filled and the first empty level there, a defect's included. The smooth cutoff is centred at 570 eV, or 510 eV in HSE06. The cell's edges are free and its angles held. The polar phase's long axis is a, its polar and spacer layers alternate along b, and its polar axis is c. Space groups are those of the pure oxides. The starting state was tested for a plateau by relaxing its atoms further, towards 0.001 eV/Å, and then its cell if they moved, and any fall of over 0.5 meV per formula unit was kept. The reversed states and any minimum on a route weren't tested so. The cations are in one fixed quasi-random arrangement. The 4f shell of Ho is held in the core. Coordinations are Hoppe's effective ones, with their weighted bond lengths. The dopants' and vacancies' sites aren't searched again in the reversed state, so it can differ in energy. Uniform reversal is a climbing elastic band on which the rows of anions along c are held in step, as is the ions' net shift along a and b. The atoms are otherwise free. A barrier is its top over the starting state. That top wasn't tested for a second unstable direction, so a lower way may lie beside it. The polarisation is half the charge that a reversal moves along c, by Berry phases. Those phases, and the images' and the reversed state's energies, are at (¼, ¼, ¼). The steepest slope is the field along c at which the band's own path would run downhill throughout. Nothing is relaxed in a field, so it only estimates the intrinsic coercive field. Real films switch by nuclei and moving walls, at lower fields. The free path holds no atoms, and its barrier depends on the cell's size. It was searched with PET-MAD, on which its way between the saddles rests. The other methods have only the saddle that is highest in the main one.", "known_errors": ["The checks against measurements give mean differences, for r²SCAN+rVV10 unless another method is named. Our marks were set beforehand. A value's is in brackets, and changes between compositions or stresses have to be within 50% of their size, with 80% going the right way.", "The polarisation by the tetragonal route, against spontaneous ones inferred from Y-doped HfO2 films: 12% off on 3 values (mark 20%). This met our marks.", "That polarisation, against √3 times the remanent one of (111) HfO2 films with Ce, Y or Zr: 2.1 times as large on 5 values (mark 20%); the changes are 46% off; 2 of 2 go the right way. This missed our marks. A remanent value counts only the part of a film that is polar and switches.", "The steepest slope of a uniform reversal's energy against its polarisation, on the route where it's least, against the coercive fields along c of (111) HfO2 films with Ce, Y or Zr: 7.7 times as large on 5 values (mark 50%). This missed our marks. Films switch by nuclei and moving walls.", "Barriers have no measured values. Other dopants weren't checked, nor the effects of vacancies or strain.", "VASP's r²SCAN+rVV10 differs by 4% on 22 barriers (of 74 meV per formula unit on average).", "In undoped crystals, on 24 barriers (of 106 meV per formula unit on average), the differences from the RPA are 5% for r²SCAN+rVV10, 7% for r²SCAN, 5% for PBEsol, 9% for LDA and 12% for HSE06.", "The free path is searched twice, the second time harder, and the lower sound one is kept. ", "Our DFT code warns that the Berry phases' mesh is coarse, but 2×2×4 k-points changed 15 polarisations by 0.3% at most.", "Another quasi-random arrangement of the dopants changed 48 uniform barriers by 11% on average, and 37 meV per formula unit at most."], "starting_state": {"r²SCAN+rVV10": {"a_b_c_A": [5.281, 5.076, 5.111], "volume_per_cation_site_A3": 34.25, "by_element": {"Ho": {"coordination": 6.4, "bond_A": 2.262, "bader_charge_e": 2.2}, "Zr": {"coordination": 6.6, "bond_A": 2.144, "bader_charge_e": 2.69}, "O": {"coordination": 3.4, "bond_A": 2.148, "bader_charge_e": -1.35}}, "mean_anion_shifts_from_fluorite_A": {"tetragonal_along_a": 0.346, "polar_along_c": 0.27, "antipolar_along_c": 0.263}}, "gap_eV": {"r²SCAN+rVV10": 3.72, "HSE06": 4.82}}, "uniform_reversal": {"by the tetragonal structure": {"motion": "The threefold oxygens go back through their fluorite sites, and the same layers end polar.", "barrier_meV_per_formula_unit": {"r²SCAN+rVV10": 31.0, "r²SCAN": 30.9, "PBEsol": 30.4, "HSE06": 31.0}, "polarisation_uC_per_cm2": {"r²SCAN+rVV10": 48.2, "r²SCAN": 46.4, "PBEsol": 48.9, "LDA": 50.4}, "steepest_slope_as_a_field_there_and_back_MV_per_cm": {"r²SCAN+rVV10": [7.6, 5.7], "r²SCAN": [7.7, 5.8], "PBEsol": [7.5, 5.9], "LDA": [8.6, 8.0]}, "reversed_state's_energy_meV_per_formula_unit": {"r²SCAN+rVV10": 13.9, "r²SCAN": 13.7, "PBEsol": 12.8, "LDA": 12.4}, "r²SCAN+rVV10": {"tetragonal_minimum": "yes", "anions'_mean_travel_against_the_cations_A": 0.53, "effective_charge_of_an_anion_over_that_travel_e": -1.97, "images": {"charge_switched_uC_per_cm2": [0.0, 6.3, 12.5, 18.4, 23.6, 35.2, 46.9, 58.1, 67.2, 74.9, 83.0, 89.9, 96.3], "energy_meV_per_formula_unit": [0.0, 4.7, 14.5, 22.0, 24.2, 16.1, 7.9, 15.4, 26.7, 30.9, 26.3, 18.0, 13.9], "largest_force_left_eV_per_A": 0.04}}, "top": {"r²SCAN+rVV10": {"a_b_c_A": [5.245, 5.105, 5.114], "volume_per_cation_site_A3": 34.23, "by_element": {"Ho": {"coordination": 6.7, "bond_A": 2.267, "bader_charge_e": 2.2}, "Zr": {"coordination": 6.4, "bond_A": 2.139, "bader_charge_e": 2.69}, "O": {"coordination": 3.3, "bond_A": 2.146, "bader_charge_e": -1.35}}, "mean_anion_shifts_from_fluorite_A": {"tetragonal_along_a": 0.293, "polar_along_c": -0.136, "antipolar_along_c": -0.109}}, "gap_eV": {"r²SCAN+rVV10": 4.06, "HSE06": 5.16}}}, "with the layers changing roles": {"motion": "The spacer layers turn polar as the polar ones turn into spacers. Halfway is the Pbcn structure, or the tetragonal one where the antipolar shift vanishes.", "barrier_meV_per_formula_unit": {"r²SCAN+rVV10": 32.9, "r²SCAN": 32.5, "PBEsol": 32.6, "HSE06": 32.4}, "polarisation_uC_per_cm2": {"r²SCAN+rVV10": 47.6, "r²SCAN": 45.7, "PBEsol": 48.3, "LDA": 50.0}, "steepest_slope_as_a_field_there_and_back_MV_per_cm": {"r²SCAN+rVV10": [7.4, 5.7], "r²SCAN": [7.5, 5.8], "PBEsol": [7.7, 5.6], "LDA": [8.9, 7.1]}, "reversed_state's_energy_meV_per_formula_unit": {"r²SCAN+rVV10": 15.7, "r²SCAN": 15.2, "PBEsol": 16.0, "LDA": 17.0}, "antipolar_shift_near_halfway_A": {"r²SCAN+rVV10": 0.01, "r²SCAN": 0.01, "PBEsol": 0.01, "LDA": 0.01}, "r²SCAN+rVV10": {"anions'_mean_travel_against_the_cations_A": 0.525, "effective_charge_of_an_anion_over_that_travel_e": -1.97, "images": {"charge_switched_uC_per_cm2": [0.0, 3.6, 7.3, 11.1, 15.2, 19.3, 23.7, 28.7, 33.9, 39.3, 46.6, 55.6, 61.1, 66.4, 71.1, 74.3, 79.9, 83.8, 87.7, 91.6, 95.3], "energy_meV_per_formula_unit": [0.0, 1.6, 6.0, 11.9, 18.0, 22.9, 25.4, 24.8, 21.1, 16.0, 12.3, 15.9, 22.7, 28.8, 32.4, 33.0, 30.4, 26.2, 21.3, 17.4, 15.7], "largest_force_left_eV_per_A": 0.07}}, "top": {"r²SCAN+rVV10": {"a_b_c_A": [5.25, 5.109, 5.112], "volume_per_cation_site_A3": 34.28, "by_element": {"Ho": {"coordination": 6.7, "bond_A": 2.272, "bader_charge_e": 2.2}, "Zr": {"coordination": 6.3, "bond_A": 2.138, "bader_charge_e": 2.69}, "O": {"coordination": 3.3, "bond_A": 2.144, "bader_charge_e": -1.35}}, "mean_anion_shifts_from_fluorite_A": {"tetragonal_along_a": 0.296, "polar_along_c": -0.132, "antipolar_along_c": 0.119}}, "gap_eV": {"r²SCAN+rVV10": 4.01, "HSE06": 5.12}}}, "across the cation planes": {"motion": "The threefold oxygens go on through a plane of cations, by the Pbcm structure. That moves charge the opposite way to the other two routes.", "barrier_meV_per_formula_unit": {"r²SCAN+rVV10": 132.4, "r²SCAN": 144.1, "PBEsol": 135.9, "LDA": 133.7, "HSE06": 164.0}, "polarisation_uC_per_cm2": {"r²SCAN+rVV10": 66.5, "r²SCAN": 67.7, "PBEsol": 66.3, "LDA": 66.7}, "steepest_slope_as_a_field_there_and_back_MV_per_cm": {"r²SCAN+rVV10": [15.3, 14.0], "r²SCAN": [16.0, 15.0], "PBEsol": [15.7, 14.7], "LDA": [16.1, 14.7]}, "reversed_state's_energy_meV_per_formula_unit": {"r²SCAN+rVV10": 2.4, "r²SCAN": 2.6, "PBEsol": 2.4, "LDA": 2.1}, "r²SCAN+rVV10": {"anions'_mean_travel_against_the_cations_A": 0.718, "effective_charge_of_an_anion_over_that_travel_e": -2.01, "images": {"charge_switched_uC_per_cm2": [0.0, 8.2, 18.5, 31.7, 48.0, 66.4, 84.2, 100.4, 114.2, 124.8, 132.9], "energy_meV_per_formula_unit": [0.0, 7.4, 33.7, 75.9, 115.1, 132.3, 115.4, 75.1, 34.3, 9.5, 2.4], "largest_force_left_eV_per_A": 0.07}}, "top": {"r²SCAN+rVV10": {"a_b_c_A": [5.314, 5.022, 5.014], "volume_per_cation_site_A3": 33.44, "by_element": {"Ho": {"coordination": 6.3, "bond_A": 2.273, "bader_charge_e": 2.19}, "Zr": {"coordination": 6.1, "bond_A": 2.126, "bader_charge_e": 2.67}, "O": {"coordination": 3.1, "bond_A": 2.119, "bader_charge_e": -1.34}}, "mean_anion_shifts_from_fluorite_A": {"tetragonal_along_a": 0.36, "polar_along_c": 0.617, "antipolar_along_c": 0.618}}, "gap_eV": {"r²SCAN+rVV10": 3.59, "HSE06": 4.63}}}}, "easiest_uniform_route": {"r²SCAN+rVV10": "by the tetragonal structure or with the layers changing roles (within 2 meV)", "r²SCAN": "by the tetragonal structure or with the layers changing roles (within 2 meV)", "PBEsol": "by the tetragonal structure", "HSE06": "by the tetragonal structure or with the layers changing roles (within 2 meV)"}, "lowest_free_path_found": {"search": "PET-MAD relaxed 14 paths, towards 3 reversed states. The one that was kept, by its r²SCAN+rVV10 top, began as the route by the tetragonal structure, taken as a moving front. It has 2 high summits in PET-MAD, of which r²SCAN+rVV10 refined 1.", "barrier_meV_per_formula_unit": {"r²SCAN+rVV10": 27.6, "r²SCAN": 27.9, "PBEsol": 27.0, "LDA": 22.6, "HSE06": 27.8}, "r²SCAN+rVV10": {"barrier_eV_per_cell": 0.88, "barrier_over_the_lowest_uniform_one": 0.89, "rows_of_oxygen_at_the_top": {"under a fifth of the way": 0, "on their way": 6, "over four fifths of the way": 2}}, "top": {"r²SCAN+rVV10": {"a_b_c_A": [5.244, 5.104, 5.115], "volume_per_cation_site_A3": 34.22, "by_element": {"Ho": {"coordination": 6.8, "bond_A": 2.271, "bader_charge_e": 2.2}, "Zr": {"coordination": 6.4, "bond_A": 2.14, "bader_charge_e": 2.69}, "O": {"coordination": 3.3, "bond_A": 2.147, "bader_charge_e": -1.35}}, "mean_anion_shifts_from_fluorite_A": {"tetragonal_along_a": 0.294, "polar_along_c": -0.143, "antipolar_along_c": -0.114}}, "gap_eV": {"r²SCAN+rVV10": 4.13, "HSE06": 5.23}}}, "changes": {"from": "ZrO2, stress-free", "the barrier to uniform reversal by the tetragonal structure, in meV per formula unit": {"r²SCAN+rVV10": -11.2, "r²SCAN": -9.9, "PBEsol": -11.1, "HSE06": -10.1, "methods_agree_on_the_sign": "yes"}, "the barrier to uniform reversal with the layers changing roles, in meV per formula unit": "Not compared, as the two cases' bands pass by different structures halfway.", "the barrier to uniform reversal across the cation planes, in meV per formula unit": {"r²SCAN+rVV10": 3.3, "r²SCAN": 1.7, "PBEsol": 1.1, "LDA": 3.0, "HSE06": 0.2, "methods_agree_on_the_sign": "too close to tell"}, "the barrier on the lowest free path found, in meV per formula unit": {"r²SCAN+rVV10": -14.6, "r²SCAN": -12.9, "PBEsol": -14.6, "LDA": -15.7, "HSE06": -13.1, "methods_agree_on_the_sign": "yes", "note": "The two paths differ in kind, as only one has its rows in step at its top."}, "the polarisation that reverses by the tetragonal structure, in μC/cm²": {"r²SCAN+rVV10": -5.5, "r²SCAN": -5.3, "PBEsol": -5.6, "LDA": -6.0, "methods_agree_on_the_sign": "yes"}, "the polarisation that reverses across the cation planes, in μC/cm²": {"r²SCAN+rVV10": 0.0, "r²SCAN": -0.1, "PBEsol": 0.1, "LDA": 0.6, "methods_agree_on_the_sign": "too close to tell"}}, "r²SCAN+rVV10_structure_at_the_top_by_the_tetragonal_structure": {"cell_A": [[10.49, 0.0, 0.0], [0.0, 10.21, 0.0], [0.0, 0.0, 10.228]], "fractional_positions": {"Ho": "0.9899 0.0061 0.0257; 0.2503 0.5077 0.2800", "Zr": "0.9908 0.0060 0.5291; 0.0150 0.2455 0.2780; 0.0025 0.2534 0.7757; 0.9941 0.5085 0.0294; 0.9915 0.5034 0.5248; 0.0117 0.7510 0.2740; 0.0063 0.7462 0.7771; 0.2558 0.0026 0.2753; 0.2556 0.0007 0.7721; 0.2349 0.2365 0.0102; 0.2406 0.2441 0.5291; 0.2568 0.5069 0.7793; 0.2418 0.7508 0.0249; 0.2404 0.7422 0.5279; 0.4920 0.0048 0.0257; 0.4896 0.0037 0.5261; 0.5126 0.2403 0.2834; 0.5015 0.2498 0.7787; 0.5107 0.5112 0.0152; 0.4921 0.5046 0.5244; 0.5097 0.7423 0.2760; 0.5042 0.7518 0.7724; 0.7636 0.0078 0.2823; 0.7570 0.0067 0.7765; 0.7371 0.2467 0.0318; 0.7406 0.2444 0.5320; 0.7615 0.5051 0.2776; 0.7602 0.5086 0.7773; 0.7425 0.7545 0.0256; 0.7419 0.7457 0.5249", "O": "0.1447 0.1235 0.1497; 0.1070 0.1093 0.3959; 0.1422 0.1118 0.6451; 0.1111 0.1265 0.8928; 0.1106 0.3700 0.1312; 0.1589 0.3518 0.3881; 0.0828 0.3573 0.6268; 0.1574 0.3649 0.8759; 0.1408 0.6248 0.1396; 0.1046 0.6196 0.4006; 0.1442 0.6108 0.6477; 0.1074 0.6177 0.8954; 0.0978 0.8635 0.1372; 0.1726 0.8569 0.3784; 0.0834 0.8566 0.6260; 0.1589 0.8622 0.8779; 0.3908 0.1545 0.1431; 0.3573 0.1335 0.4007; 0.3931 0.1315 0.6516; 0.3543 0.1255 0.8955; 0.4168 0.3894 0.3701; 0.3376 0.3862 0.6344; 0.3989 0.3782 0.9070; 0.3990 0.6158 0.1468; 0.3644 0.6433 0.4061; 0.3941 0.6294 0.6529; 0.3599 0.6322 0.8994; 0.3373 0.8979 0.1209; 0.4224 0.8988 0.3659; 0.3369 0.8873 0.6248; 0.4093 0.8890 0.8751; 0.6401 0.1115 0.1516; 0.6119 0.1108 0.4040; 0.6395 0.1179 0.6532; 0.6007 0.1286 0.9029; 0.5741 0.3607 0.1316; 0.6702 0.3540 0.3771; 0.5833 0.3591 0.6301; 0.6543 0.3762 0.8866; 0.6510 0.6159 0.1429; 0.6082 0.6090 0.3937; 0.6440 0.6141 0.6437; 0.6107 0.6276 0.8913; 0.5787 0.8529 0.1217; 0.6687 0.8526 0.3709; 0.5844 0.8588 0.6249; 0.6556 0.8734 0.8828; 0.8851 0.1473 0.1558; 0.8604 0.1385 0.4049; 0.8925 0.1359 0.6511; 0.8482 0.1431 0.8966; 0.8357 0.3980 0.1194; 0.9187 0.3974 0.3684; 0.8350 0.3921 0.6268; 0.9131 0.3978 0.8744; 0.8974 0.6368 0.1514; 0.8561 0.6353 0.4011; 0.8938 0.6357 0.6496; 0.8571 0.6364 0.9018; 0.8320 0.8915 0.1307; 0.9203 0.8975 0.3720; 0.8293 0.8987 0.6160; 0.9039 0.8882 0.8646"}}, "run_times": ["tighter r²SCAN+rVV10 relaxations of the phases in our DFT code, 12 runs (95 atoms): 47 to 93 s each on 8 vCPUs (AMD EPYC 9755, Intel Xeon 6975P-C).", "one route's r²SCAN+rVV10 relaxations and elastic bands in our DFT code, with starts and steps from PET-MAD, 3 runs (95 atoms): 984 to 2,163 s each on 8 vCPUs (AMD EPYC 9755).", "a search for paths with PET-MAD, and its r²SCAN+rVV10 saddles in our DFT code, 2 runs (95 atoms): 936 to 1,563 s each on 16 vCPUs (AMD EPYC 9755).", "r²SCAN+rVV10 single points in our DFT code, with a search for lower electronic states and Bader charges (95 atoms): 1,767 s on 8 vCPUs (AMD EPYC 9755).", "the phases, bands and saddle relaxed again in r²SCAN, in our DFT code, with steps from PET-MAD (95 atoms): 2,165 s on 8 vCPUs (AMD EPYC 9755).", "tighter r²SCAN relaxations of the phases in our DFT code (95 atoms): 208 s on 8 vCPUs (AMD EPYC 9755).", "r²SCAN single points in our DFT code, with a search for lower electronic states (95 atoms): 896 s on 8 vCPUs (AMD EPYC 9755).", "the phases, bands and saddle relaxed again in PBEsol, in our DFT code, with steps from PET-MAD (95 atoms): 1,047 s on 8 vCPUs (AMD EPYC 9755).", "tighter PBEsol relaxations of the phases in our DFT code (95 atoms): 185 s on 8 vCPUs (AMD EPYC 9755).", "PBEsol single points in our DFT code, with a search for lower electronic states (95 atoms): 408 s on 8 vCPUs (AMD EPYC 9755).", "the phases, bands and saddle relaxed again in LDA, in our DFT code, with steps from PET-MAD (95 atoms): 1,705 s on 8 vCPUs (AMD EPYC 9755).", "tighter LDA relaxations of the phases in our DFT code (95 atoms): 149 s on 8 vCPUs (AMD EPYC 9755).", "LDA single points in our DFT code, with a search for lower electronic states (95 atoms): 330 s on 8 vCPUs (AMD EPYC 9755).", "HSE06 single points in our DFT code, with a search for lower electronic states (95 atoms): 56 s on one H100.", "r²SCAN+rVV10 single points in our DFT code, with a search for lower electronic states and Berry phases (95 atoms): 2,203 s on 8 vCPUs (AMD EPYC 9755).", "r²SCAN single points in our DFT code, with a search for lower electronic states and Berry phases (95 atoms): 2,221 s on 8 vCPUs (AMD EPYC 9755).", "PBEsol single points in our DFT code, with a search for lower electronic states and Berry phases (95 atoms): 1,469 s on 8 vCPUs (AMD EPYC 9755).", "LDA single points in our DFT code, with a search for lower electronic states and Berry phases (95 atoms): 1,295 s on 8 vCPUs (AMD EPYC 9755).", "r²SCAN+rVV10 single points in our DFT code, with a search for lower electronic states, 2 runs (95 atoms): 183 to 250 s each on 8 vCPUs (AMD EPYC 9755)."]}